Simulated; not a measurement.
{"formula": "Ca2V2O7", "space_group": "P-1", "property": "barrier to an ion's migration", "of": {"ion": "Ca", "charge": 2, "mechanism": "vacancy", "path": "the easiest that leads in all three directions"}, "method": {"name": "r²SCAN in a supercell, on paths from nudged elastic bands in the learned potential PET-MAD", "program": "The DFT code, with UPET 0.3.1 and ASE 3.30 for the paths", "known_error": "For doubly charged ions in crystals without moments we have compared only four barriers with measurements, which plain r²SCAN missed by 0.1 to 0.3 eV, three of them too low."}, "notes": ["The barrier is the least energy, above the lowest form of one isolated vacancy, at which the hops that were found join into one network in three directions. The energy to make the vacancy, its binding to other defects, and zero-point motion are left out.", "The supercell has 88 atoms and repeats every 10.2 Å, with the crystal's lattice held. The vacancy is made by removing Ca²⁺, against a uniform background charge, so no polaron goes with it.", "The potential's own figures and the size corrections come from structures that the learned potential PET-MAD relaxed and DFT didn't. The potential was trained on r²SCAN, and has no notion of charge.", "Each energy has its own size correction, for the strain between the defect and its periodic copies, which the potential finds in a cell of 264 atoms. By a sum over point charges, the charge's interaction with its copies makes the barrier too high by about 0.5 eV divided by the static permittivity, which wasn't calculated.", "An element's sites are numbered in the order in which the structure lists them.", "The search follows a limited number of forms and hops, and can miss a lower path.", "Fixed settings of the search for hops, unless a run says otherwise: BFGS relaxes the defect's forms to 0.015 eV/Å or for 150 steps, whichever comes first. Each hop is first relaxed halfway along, in up to 5 of the roomiest ways past the atoms in between. Only hops that may bear on a barrier, and a few more, get a band, by one of those ways. Another way gets one only if its middle lies below that band's top, so a lower way can be missed. A band starts with 5 to 9 images between its ends, and has springs of 1 eV/Å² and the improved tangent. FIRE moves it to 0.3 eV/Å or for 25 steps, and then, with its top image climbing and looser limits for the others, to 0.04 eV/Å or for 80 steps. A band that passes a resting place is split there. A top image that hasn't settled is then moved on its own, by BFGS. A hop is given up if its ends relax to other places, if over 0.12 eV/Å is left on its top image, or if an atom jumps over 2.2 Å between images. In a larger cell BFGS relaxes each form and saddle to 0.01 eV/Å or for 110 steps, with a saddle kept from moving along its band. Any band still running 120 minutes into the search is stopped, and so is any relaxation at 180 minutes.", "Fixed settings of DFT's correction of a hop: it takes up to 10 quasi-Newton steps, which start from the potential's force constants and move no atom over 0.2 Å. They end once the next is predicted to change the energy by under 0.02 eV, or 0.06 after the last that is allowed, and that change is added. A saddle whose first forces reach 0.15 eV/Å (rms) is also tested by a step off it, if any step is left.", "The remaining notes are on the crystal's structure and ground state.", "In our tests on thirteen oxides of pentavalent V, the gap in r²SCAN was from 13% narrower than the measured one to 30% wider, and more often wider."], "structure": {"cell": {"a": 6.662, "b": 6.943, "c": 7.023, "alpha": 85.81, "beta": 63.82, "gamma": 82.68}, "sites": [["Ca", "2i", 0.2361, 0.4482, 0.2375], ["Ca", "2i", 0.244, 0.841, 0.8292], ["V", "2i", 0.2246, 0.9493, 0.3447], ["V", "2i", 0.3021, 0.3334, 0.7338], ["O", "2i", 0.0384, 0.9044, 0.6299], ["O", "2i", 0.1403, 0.1807, 0.9213], ["O", "2i", 0.1555, 0.4464, 0.6037], ["O", "2i", 0.2546, 0.7862, 0.1711], ["O", "2i", 0.3643, 0.5061, 0.8604], ["O", "2i", 0.3885, 0.1295, 0.238], ["O", "2i", 0.4524, 0.8, 0.4364]], "relaxed_in": "r²SCAN", "starting_structure": "a calculated one from the Materials Project"}, "values": {"barrier_in_all_three_directions_eV": 1.36, "hops_calculated_in_DFT": [{"between": "Ca1 and Ca1", "length_Å": 3.73, "saddle_above_the_lowest_form_eV": 1.03}, {"between": "Ca1 and Ca2", "length_Å": 4.19, "saddle_above_the_lowest_form_eV": 1.27}, {"between": "Ca1 and Ca2", "length_Å": 3.63, "saddle_above_the_lowest_form_eV": 1.36}, {"between": "Ca1 and Ca1", "length_Å": 3.69, "saddle_above_the_lowest_form_eV": 1.36}], "neighbours_of_the_moving_ion": {"at_the_limiting_saddle": "3 O at 2.11 to 2.31 Å, 2 more O at 2.55 to 2.98 Å and 3 V at 3.01 to 3.51 Å", "nearest_other_atom_there": "O at 3.25 Å", "nearest_O_there_had_they_not_moved": "1.54 to 2.32 Å", "nearest_O_when_it_is_on_its_lattice_site": "6 at 2.31 to 2.50 Å"}, "size_correction_in_the_barrier_eV": -0.1, "by_the_learned_potential_alone": {"barrier_in_all_three_directions_eV": 1.31, "energies_along_the_limiting_hop_without_size_correction_eV": [0.0, 0.23, 0.92, 1.41, 1.28, 1.09, 0.7, 0.25, 0.03], "limiting_hop_bows_by_Å": 0.7}}, "ground_state": {"method": "r²SCAN", "program": "dft", "energy_above_hull_meV_per_atom": 0, "magnetic_order": "none"}, "notes_on_the_results": {"notes": ["As the potential relaxes it, without DFT, the vacancy is lowest at Ca1. It is 0.29 eV higher at Ca2.", "The path also needs 1 other kind of hop, with a lower saddle, which this calculation left to the potential.", "On the potential's vacancy and saddle, r²SCAN found forces of 0.09 eV/Å (rms). Relaxing them in r²SCAN moved atoms by up to 0.07 Å. That took 1 step for the vacancy and 1 step for the saddle.", "Of 14 candidate hops, the potential has a finished band for 5. With no correction for the cell's size, it has the limiting hop's top at 1.41 eV. The lowest hop that this calculation left to the potential is one from Ca2 to Ca2, of 3.64 Å, with its top at 1.13 eV. Those with no finished band include one from Ca1 to Ca2, of 3.80 Å along [0 1 −1], whose roughly relaxed middle lies at 2.04 eV.", "The easiest path, which crosses the crystal along [110], takes 1.27 eV, by a calculation that rests partly on structures which only the potential relaxed.", "In the supercell the potential has 1.24 eV for the saddle that limits its own easiest path, and on the same structures, with no atom moved, a second potential, PET-OMat, has 1.19 eV."]}, "run_times": {"this_property": ["The learned potential PET-MAD, relaxations and nudged elastic bands for a vacancy's hops, then single points of the smaller cell in PET-OMat (87 atoms, at least 5 paths, minima and saddles relaxed again with 263 atoms): 14 min on 16 vCPUs (AMD EPYC).", "The learned potential PET-MAD, finite-difference Hessian to precondition DFT's steps, 5 runs (87 atoms): 88 s to 1.8 min each on 4 vCPUs (AMD EPYC), summing to 8.2 min.", "r²SCAN single point, 10 runs (87 atoms, 1 k-point, charged cell): 24 to 32 s each on 4 vCPUs (AMD EPYC), summing to 4.8 min.", "Together these used 4.5 vCPU-hours."]}}